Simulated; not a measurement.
{"formula": "(NH4)2(N2H6)(SO4)2", "space_group": "P-1", "property": "effective masses", "method": {"name": "r²SCAN+rVV10 without spin–orbit coupling or phonons, as the bare bands' conductivity masses, averaged over each edge's carriers at 300 K", "program": "The DFT code and BoltzTraP2 26.3.1"}, "notes": ["A carrier's mass is the harmonic mean over directions.", "The distance to the next band is the least at one k-point, among the states within 0.1 eV of the edge.", "Coordinates of k are in the reciprocal axes of the conventional cell.", "The remaining notes are on the crystal's structure and ground state.", "In a crystal of molecules, the gap in r²SCAN+rVV10 was typically 35 to 45% narrower than by G₀W₀ in our tests."], "caution": "Some of these results are doubtful; see the notes after them.", "structure": {"cell": {"a": 5.569, "b": 5.554, "c": 8.439, "alpha": 71.4, "beta": 73, "gamma": 65.05}, "sites": [["N", "2i", 0.0659, 0.3645, 0.4867], ["N", "2i", 0.1866, 0.7149, 0.9132], ["H", "2i", 0.0054, 0.7404, 0.8879], ["H", "2i", 0.0801, 0.7176, 0.5019], ["H", "2i", 0.1837, 0.3662, 0.3667], ["H", "2i", 0.1829, 0.2522, 0.5808], ["H", "2i", 0.1805, 0.6799, 0.0407], ["H", "2i", 0.2262, 0.8924, 0.8559], ["H", "2i", 0.3434, 0.5564, 0.8662], ["S", "2i", 0.4154, 0.8762, 0.2749], ["O", "2i", 0.2953, 0.1676, 0.1907], ["O", "2i", 0.2852, 0.2063, 0.7641], ["O", "2i", 0.3227, 0.8382, 0.4621], ["O", "2i", 0.3372, 0.7035, 0.2128]], "relaxed_in": "r²SCAN+rVV10", "starting_structure": "a calculated one from the Materials Project"}, "values": {"electron_mass_mₑ": 0.58, "electron_masses_by_direction_mₑ": {"at 21° from [101]": 0.52, "at 9° from [11−1]": 0.54, "at 28° from the normal to the ac plane": 0.72}, "electron_density_of_states_mass_mₑ": 0.58, "effective_density_of_conduction_states_at_300_K_per_cm3": 1.1e+19, "conduction_bottom_at": "Γ", "distance_to_the_next_conduction_band_eV": 1.93, "hole_mass_mₑ": 9.5, "hole_masses_by_direction_mₑ": {"at 6° from [1−1−1]": 5.1, "at 19° from [1−11]": 12, "at 13° from [110]": 29}, "hole_density_of_states_mass_mₑ": 12, "effective_density_of_valence_states_at_300_K_per_cm3": 9.9e+20, "valence_top_at": "zone-boundary point k = (0.5, 0.5, 0)", "distance_to_the_next_valence_band_eV": 0.0}, "ground_state": {"method": "r²SCAN+rVV10", "program": "dft", "energy_above_hull_meV_per_atom": 45, "magnetic_order": "none"}, "notes_on_the_results": {"on_the_method": {"known_error": "We have no test on crystals of molecules or on bands as narrow as its holes', whose masses depend strongly on the functional, and whose real carriers often hop as small polarons."}}, "run_times": {"this_property": ["r²SCAN+rVV10 single point with band energies, 5 runs (28 atoms, 48 k-points): from 6 s (bands at 263 k-points) to 7 s (bands at 320 k-points) on 16 vCPUs (AMD EPYC), summing to 34 s.", "BoltzTraP2, band interpolation and Boltzmann transport (28 atoms, 7 bands, 656 irreducible k-points): 12 s on 4 vCPUs (Intel Xeon).", "Together these used 9.9 vCPU-minutes."]}}